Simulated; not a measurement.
{"formula": "In2(N2H6)F8·2H2O", "space_group": "P-1", "property": "electric field gradients and quadrupole couplings", "method": {"name": "r²SCAN+rVV10", "program": "dft", "known_error": "In our tests on 74 crystals, 83 quadrupole couplings of various elements lay typically 10% from the measured ones, and within 25% four times in five, though small ones can be far off."}, "notes": ["The gradients are for atoms at rest. Vzz is the tensor's principal value of largest size. A coupling is the size of eQVzz/h, for the isotope's tabulated quadrupole moment Q (Stone, IAEA, INDC(NDS)-0833, 2021). A site's number counts its element's sites in the structure's order.", "Spin–orbit coupling is left out, which can move the gradients at and beside In. In our tests it moved some heavy elements' by next to nothing, and Bi's in Bi₂Se₃ by over half.", "Our tests had no ²H, and no ¹⁴N in a molecule. Where water or a CH₃, NH₃ or NH₄ group turns, a measured coupling is an average, and can be far smaller.", "The remaining notes are on the crystal's structure and ground state.", "The gap in r²SCAN+rVV10 is typically 20 to 30% too narrow, by our tests."], "caution": "Some of these results are doubtful; see the notes after them.", "structure": {"cell": {"a": 5.725, "b": 6.148, "c": 6.743, "alpha": 70.21, "beta": 89.8, "gamma": 81.11}, "sites": [["N", "2i", 0.0632, 0.0345, 0.0732], ["H", "2i", 0.0516, 0.9427, 0.8098], ["H", "2i", 0.0989, 0.3858, 0.2901], ["H", "2i", 0.119, 0.1916, 0.9877], ["H", "2i", 0.2055, 0.9044, 0.1429], ["H", "2i", 0.2301, 0.1325, 0.4439], ["In", "2i", 0.4379, 0.5861, 0.7226], ["O", "2i", 0.2432, 0.2668, 0.3117], ["F", "2i", 0.1391, 0.4264, 0.7783], ["F", "2i", 0.2166, 0.9173, 0.6334], ["F", "2i", 0.3744, 0.6794, 0.0072], ["F", "2i", 0.3869, 0.6918, 0.3829]], "relaxed_in": "r²SCAN+rVV10", "starting_structure": "a measured one from the Crystallography Open Database"}, "values": {"sites": {"N": {"Vzz_1e21_V_per_m2": 8.44, "asymmetry": 0.14, "isotope": "14N", "quadrupole_coupling_size_MHz": 4.17, "highest_NQR_line_MHz": 3.27}, "H1": {"Vzz_1e21_V_per_m2": 1.92, "asymmetry": 0.11, "isotope": "2H", "quadrupole_coupling_size_MHz": 0.133, "highest_NQR_line_MHz": 0.103}, "H2": {"Vzz_1e21_V_per_m2": 3.01, "asymmetry": 0.12, "isotope": "2H", "quadrupole_coupling_size_MHz": 0.208, "highest_NQR_line_MHz": 0.163}, "H3": {"Vzz_1e21_V_per_m2": 2.38, "asymmetry": 0.07, "isotope": "2H", "quadrupole_coupling_size_MHz": 0.165, "highest_NQR_line_MHz": 0.127}, "H4": {"Vzz_1e21_V_per_m2": 2.66, "asymmetry": 0.1, "isotope": "2H", "quadrupole_coupling_size_MHz": 0.184, "highest_NQR_line_MHz": 0.143}, "H5": {"Vzz_1e21_V_per_m2": 2.66, "asymmetry": 0.14, "isotope": "2H", "quadrupole_coupling_size_MHz": 0.183, "highest_NQR_line_MHz": 0.144}, "In": {"Vzz_1e21_V_per_m2": -3.31, "asymmetry": 0.66, "Vzz_axis": "at 16° to its shortest bond (to F)", "isotope": "115In", "quadrupole_coupling_size_MHz": 61.8, "highest_NQR_line_MHz": 9.93}, "O": {"Vzz_1e21_V_per_m2": -11.8, "asymmetry": 0.63, "isotope": "17O", "quadrupole_coupling_size_MHz": 7.31, "highest_NQR_line_MHz": 2.06}, "F1": {"Vzz_1e21_V_per_m2": 6.86, "asymmetry": 0.72}, "F2": {"Vzz_1e21_V_per_m2": -6.72, "asymmetry": 0.92}, "F3": {"Vzz_1e21_V_per_m2": 5.31, "asymmetry": 0.82}, "F4": {"Vzz_1e21_V_per_m2": -5.53, "asymmetry": 0.92}}}, "ground_state": {"method": "r²SCAN+rVV10", "program": "dft", "energy_above_hull_meV_per_atom": 38, "magnetic_order": "none"}, "notes_on_the_results": {"notes": ["By Löwdin's projections, In's p orbital along the axis of Vzz holds 0.34 electrons, and the two across it 0.32 each on average. These counts move charge from anions to cations, so they compare only between sites with like neighbours, and to about 0.03 electron. In our tests an imbalance of under 0.2 electron followed the gradient poorly.", "Where the asymmetry is near 1, Vzz's sign and axis say little."]}, "run_times": {"this_property": ["r²SCAN+rVV10 single point with electric field gradients (24 atoms, 180 k-points): 14 s on 16 vCPUs (AMD EPYC).", "r²SCAN+rVV10 single point (24 atoms, 180 k-points): 18 s on 16 vCPUs (AMD EPYC).", "Together these used 8.5 vCPU-minutes."]}}